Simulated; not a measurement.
{"formula": "Sr3LaNb3O12", "space_group": "R3", "property": "dielectric response", "method": {"name": "r²SCAN perturbation theory, at 0 K", "program": "dft", "known_error": "In our tests against measurements, in r²SCAN, electronic permittivities under 5, in transition metals' compounds, were typically 10% off (4 crystals), and static ones over 40 were from 6 to 130% too high, the largest worst (8, mostly measured at room temperature)."}, "notes": ["The indices and the reflectance, at normal incidence, hold well below the gap and above the vibrations, and the polarisability is by Clausius and Mossotti's relation. A single permittivity is a mean over directions, and the single index and the reflectance follow from the mean electronic permittivity. The principal indices are listed lowest first, and the birefringence is their spread.", "Tensors have x along a and y in the plane of a and b, and a Born tensor is that of the atom at its site's listed position, with a row for each direction of the field. An element's sites are numbered in the structure's order.", "The listed frequencies are harmonic, at Γ and transverse, with each degenerate set given once. Stability away from Γ wasn't calculated.", "The static permittivity is for a cell that keeps its shape, so it leaves out any part from a piezoelectric strain.", "The remaining notes are on the crystal's structure and ground state.", "In a wide-gap oxide of Ti, V, Nb, Ta, Mo or W, the gap in r²SCAN is typically 0 to 15% below the measured edge of absorption, by our tests."], "structure": {"cell": {"a": 5.673, "c": 27.304}, "sites": [["Sr", "3a", 0, 0, 0], ["Sr", "3a", 0, 0, 0.145], ["Sr", "3a", 0, 0, 0.4266], ["La", "3a", 0, 0, 0.5721], ["Nb", "3a", 0, 0, 0.287], ["Nb", "3a", 0, 0, 0.7101], ["Nb", "3a", 0, 0, 0.8619], ["O", "9b", 0.0002, 0.4361, 0.5783], ["O", "9b", 0.0019, 0.4358, 0.4064], ["O", "9b", 0.0042, 0.5666, 0.1663], ["O", "9b", 0.1161, 0.7796, 0.3236]], "relaxed_in": "r²SCAN", "starting_structure": "a calculated one from the Materials Project"}, "values": {"static_permittivity": 51.4, "electronic_permittivity": 4.52, "ionic_permittivity": 46.9, "refractive_index": 2.13, "principal_refractive_indices": [2.002, 2.186, 2.186], "birefringence": 0.184, "reflectance_below_the_gap": 0.13, "electronic_polarisability_Å3_per_formula_unit": 32.7, "static_permittivity_tensor": [[67.1, 0, 0], [0, 67.1, 0], [0, 0, 20.0]], "electronic_permittivity_tensor": [[4.78, 0, 0], [0, 4.78, 0], [0, 0, 4.01]], "born_charges_e": [{"site": "Sr1", "mean": 2.47, "tensor": [[2.71, -0.18, 0], [0.18, 2.71, 0], [0, 0, 1.99]]}, {"site": "Sr2", "mean": 2.88, "tensor": [[2.73, 0.07, 0], [-0.07, 2.73, 0], [0, 0, 3.19]]}, {"site": "Sr3", "mean": 2.89, "tensor": [[2.72, 0.09, 0], [-0.09, 2.72, 0], [0, 0, 3.23]]}, {"site": "La", "mean": 4.11, "tensor": [[4.7, -0.24, 0], [0.24, 4.7, 0], [0, 0, 2.94]]}, {"site": "Nb1", "mean": 7.02, "tensor": [[7.86, -0.2, 0], [0.2, 7.86, 0], [0, 0, 5.33]]}, {"site": "Nb2", "mean": 5.85, "tensor": [[6.29, 0.26, 0], [-0.26, 6.29, 0], [0, 0, 4.99]]}, {"site": "Nb3", "mean": 6.04, "tensor": [[6.77, 0.23, 0], [-0.23, 6.77, 0], [0, 0, 4.59]]}, {"site": "O1", "mean": -2.83, "tensor": [[-3.64, -0.52, 1.41], [-0.58, -2.66, 0.7], [1.19, 0.51, -2.18]]}, {"site": "O2", "mean": -2.35, "tensor": [[-2.5, -0.91, 0.49], [-0.85, -2.46, 0.51], [0.56, 0.7, -2.1]]}, {"site": "O3", "mean": -2.48, "tensor": [[-2.81, -1.01, 0.29], [-0.97, -2.5, 0.4], [0.4, 0.62, -2.15]]}, {"site": "O4", "mean": -2.76, "tensor": [[-3.44, 1.12, -1.24], [1.1, -2.51, 0.82], [-1.06, 0.76, -2.32]]}], "infrared_active_frequencies_cm-1": [78, 85, 100, 111, 123, 124, 130, 133, 162, 183, 191, 192, 214, 222, 244, 249, 265, 281, 282, 300, 308, 337, 346, 395, 397, 412, 434, 444, 541, 561, 578, 643, 675, 779, 811, 839], "permittivity_that_each_adds": [22.9, 1.56, 0.01, 1.49, 0.49, 1.54, 1.21, 5.33, 0.05, 1.38, 0.18, 0.01, 4.64, 0.01, 0.74, 0.17, 0.09, 1.61, 0.0, 1.22, 0.34, 0.08, 0.07, 0.05, 0.05, 0.02, 0.02, 0.0, 0.22, 0.45, 0.48, 0.23, 0.29, 0.01, 0.01, 0.0], "other_optical_frequencies_cm-1": [], "highest_polar_longitudinal_frequency_cm-1": 841}, "measured": ["Measured on Sr3LaNb3O12 (alloy, R-3): static permittivity 36 (microwave dielectric measurement)."], "ground_state": {"method": "r²SCAN", "program": "dft", "energy_above_hull_meV_per_atom": 5, "magnetic_order": "none"}, "notes_on_the_results": {"notes": ["Of the 46.9 that the ions add to the mean permittivity, 22.9 comes from the vibration at 78 cm⁻¹ (kinetic energy 59% O, 25% Sr and 10% Nb), 5.33 from that at 133 cm⁻¹ (55% Sr, 23% O and 17% La) and 4.64 from that at 214 cm⁻¹ (66% O and 29% Nb). The polar vibrations' mean frequency, weighted by what each adds and taken over inverse squares, is 99 cm⁻¹.", "The lowest optical vibration's kinetic energy is 59% O, 25% Sr and 10% Nb, and the highest one's 97% O."]}, "run_times": {"this_property": ["r²SCAN DFPT Γ-point phonons, permittivity and Born charges with their ground state (19 atoms, 32 k-points, further k-points of its own for the field's response): 38 s on 16 vCPUs (AMD EPYC).", "r²SCAN DFPT Γ-point phonons with their ground state (19 atoms, 196 k-points): 1.9 min on 16 vCPUs (AMD EPYC).", "Together these used 40 vCPU-minutes."]}}